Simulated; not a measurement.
{"formula": "Bi2Ge3O9", "space_group": "P6_3/m", "property": "Raman spectrum", "method": {"name": "harmonic modes at Γ, from force constants, Born charges and Raman tensors by perturbation theory in r²SCAN, with Placzek's formula for a powder's areas at 532 nm and 300 K, off resonance", "program": "The DFT code, with our own scripts for the modes, their symmetries and their areas", "known_error": "In our tests on 40 insulators, half of 110 measured Raman lines were met within 1.4%, and nine in ten within 7%; the line of largest area was the one that is measured strongest in 8 of 10 crystals (whose spectra we took from memory), and no efficiency was set against a measured one."}, "notes": ["Strongest means of largest area. Widths aren't calculated, and a narrow line may stand taller.", "Only a few kinds of bond are examined in naming a mode's motion, so it may also stretch others.", "The vibrations are calculated without spin–orbit coupling, which can shift them with such heavy atoms.", "The remaining notes are on the crystal's structure and ground state.", "With spin–orbit coupling a gap in r²SCAN is usually too narrow, so it needn't be nearer the real one than the gap without."], "caution": "Some of these results are doubtful; see the notes after them.", "structure": {"cell": {"a": 7.001, "c": 9.904}, "sites": [["Bi", "4f", "1/3", "2/3", 0.0265], ["Ge", "6h", 0.2915, 0.0745, 0.25], ["O", "6h", 0.0662, 0.7999, 0.25], ["O", "12i", 0.0787, 0.6507, 0.603]], "relaxed_in": "r²SCAN", "starting_structure": "a measured one from the Crystallography Open Database"}, "values": {"lines_allowed_by_symmetry": 22, "strongest_line_cm-1": 70, "strongest_line_percent_of_area": 25, "strongest_line_efficiency_1e-9_per_cm_per_sr": 350, "total_efficiency_1e-9_per_cm_per_sr": 1400, "lines": [{"frequency_cm-1": 70, "symmetry": "E1g", "area_percent_of_strongest": 100, "kinetic_energy_and_motion": "Bi 50%, O 49%"}, {"frequency_cm-1": 74, "symmetry": "E2g", "area_percent_of_strongest": 25, "kinetic_energy_and_motion": "Bi 53%, Ge 30%, O 17%"}, {"frequency_cm-1": 96, "symmetry": "E1g", "area_percent_of_strongest": 7, "kinetic_energy_and_motion": "O 40%, Bi 36%, Ge 24%; turns Ge₃O₉ groups"}, {"frequency_cm-1": 103, "symmetry": "Ag", "area_percent_of_strongest": 54, "kinetic_energy_and_motion": "Bi 70%, Ge 22%"}, {"frequency_cm-1": 131, "symmetry": "E2g", "area_percent_of_strongest": 3, "kinetic_energy_and_motion": "Ge 41%, Bi 36%, O 22%"}, {"frequency_cm-1": 158, "symmetry": "Ag", "area_percent_of_strongest": 84, "kinetic_energy_and_motion": "Ge 57%, Bi 27%, O 16%; turns Ge₃O₉ groups"}, {"frequency_cm-1": 165, "symmetry": "E1g", "area_percent_of_strongest": 2, "kinetic_energy_and_motion": "O 83%; bends Ge₃O₉ groups"}, {"frequency_cm-1": 203, "symmetry": "E2g", "area_percent_of_strongest": 4, "kinetic_energy_and_motion": "O 52%, Ge 42%; bends Ge₃O₉ groups"}, {"frequency_cm-1": 227, "symmetry": "Ag", "area_percent_of_strongest": "<1", "kinetic_energy_and_motion": "O 80%, Ge 19%; bends Ge₃O₉ groups"}, {"frequency_cm-1": 254, "symmetry": "E2g", "area_percent_of_strongest": "<1", "kinetic_energy_and_motion": "O 70%, Ge 29%; bends Ge₃O₉ groups"}, {"frequency_cm-1": 278, "symmetry": "E1g", "area_percent_of_strongest": 2, "kinetic_energy_and_motion": "O 61%, Ge 36%; bends Ge₃O₉ groups"}, {"frequency_cm-1": 363, "symmetry": "Ag", "area_percent_of_strongest": 5, "kinetic_energy_and_motion": "Ge 69%, O 29%; bends Ge₃O₉ groups"}, {"frequency_cm-1": 377, "symmetry": "E2g", "area_percent_of_strongest": 14, "kinetic_energy_and_motion": "O 94%; bends Ge₃O₉ groups"}, {"frequency_cm-1": 389, "symmetry": "Ag", "area_percent_of_strongest": 61, "kinetic_energy_and_motion": "O 91%; bends Ge₃O₉ groups"}, {"frequency_cm-1": 390, "symmetry": "E1g", "area_percent_of_strongest": 8, "kinetic_energy_and_motion": "O 81%; bends Ge₃O₉ groups"}, {"frequency_cm-1": 503, "symmetry": "Ag", "area_percent_of_strongest": 20, "kinetic_energy_and_motion": "O 93%; stretches Ge–O symmetrically"}, {"frequency_cm-1": 534, "symmetry": "E2g", "area_percent_of_strongest": "<1", "kinetic_energy_and_motion": "O 59%, Ge 41%; stretches Ge–O"}, {"frequency_cm-1": 772, "symmetry": "E2g", "area_percent_of_strongest": "<1", "kinetic_energy_and_motion": "O 89%; stretches Ge–O"}, {"frequency_cm-1": 784, "symmetry": "E1g", "area_percent_of_strongest": 3, "kinetic_energy_and_motion": "O 86%; stretches Ge–O antisymmetrically"}, {"frequency_cm-1": 813, "symmetry": "Ag", "area_percent_of_strongest": 3, "kinetic_energy_and_motion": "O 92%; stretches Ge–O antisymmetrically"}, {"frequency_cm-1": 853, "symmetry": "Ag", "area_percent_of_strongest": 2, "kinetic_energy_and_motion": "O 91%; stretches Ge–O"}, {"frequency_cm-1": 888, "symmetry": "E2g", "area_percent_of_strongest": "<1", "kinetic_energy_and_motion": "O 97%; stretches Ge–O"}], "optical_modes_by_where_symmetry_allows_them": {"Raman": "8Ag + 6E1g + 8E2g", "infrared": "5Au + 7E1u", "neither Raman nor infrared": "6Bg + 8Bu + 6E2u"}, "mean_electronic_permittivity": 3.73}, "ground_state": {"method": "r²SCAN", "program": "dft", "energy_above_hull_meV_per_atom": 21, "magnetic_order": "none"}, "notes_on_the_results": {"notes": ["The line at 158 cm⁻¹ is 84% as strong as the strongest, so a small error could make them change places.", "A separate calculation of its harmonic spectrum, by frozen waves, found no imaginary mode at its own wavevectors.", "The remaining notes are on the crystal's structure and ground state.", "Without spin–orbit coupling, a wide gap in r²SCAN of an oxide of Bi is typically within about 10% of the measured edge of absorption."]}, "run_times": {"this_property": ["r²SCAN DFPT Γ-point phonons, permittivity and Born charges with their ground state (28 atoms, 48 k-points, further k-points of its own for the field's response): 2.8 min on 4 vCPUs (AMD EPYC 9R05).", "r²SCAN DFPT Raman tensors and χ⁽²⁾ with their ground state (28 atoms, 18 k-points, 48-point k-mesh for the density and further k-points of its own for the field's response): 89 s on 16 vCPUs (AMD EPYC).", "Together these used 35 vCPU-minutes."]}}